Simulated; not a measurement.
{"formula": "Rb2ThCl4F2", "space_group": "C2/m", "property": "orbital make-up of the electronic states", "method": {"name": "r²SCAN+rVV10, with Löwdin's projections of the states", "program": "our DFT code", "known_error": "In our tests on 61 crystals, our DFT code and VASP agreed within 0.05 eV on a centre and 1 point on a share nine times in ten, but another choice of orbitals often changes a share by 10 to 60% of itself, and typically moves a centre by 0.1 eV, or by 0.3 for an early metal's d and 0.7 for a metal's p."}, "notes": ["Our DFT code projects the states on free atoms' orbitals, made orthogonal by Löwdin's method, and our own script averages over energy, so counts and shares are approximate.", "A shell's centre is the mean energy of the middle 80% of its filled states, over all its element's atoms, and its marks are the means around their 10% and 90% points. Its count includes its share of the bonds, so a formally empty shell has one too.", "What a shell has below the lowest energy that is counted, as in the 2s bands of N, O and F, is left out, so its count can be short.", "Energies are from the valence-band top, and states are counted down to −12 eV, or −17 for Rb 4p. A shell may have gaps between its marks, so its centre is a mean and needn't be a level. Weight in a distant band can pull a mark far out, and the centre too.", "The shares of the highest filled and the lowest empty state are means over any states that are degenerate with them. Those within 0.3 eV can differ, since a flatter band nearby can outweigh that state.", "In reality the 5f states of Th are much changed by spin–orbit coupling and by correlation, which are left out, so their figures are only a rough guide.", "The rest of the states lies in shells that aren't named, such as most elements' outer s, or in no orbital, as between the atoms. Most metals' empty p shells aren't projected on, so their neighbours' counts and shares take in part of that weight.", "The d shell of Th is wide enough to take in part of the neighbours' states, so its weight in the filled states can be too high.", "The f shell of Th is empty in the free atom, so its count is mixed in from other states, and its weight in the filled states depends much on the projection.", "r²SCAN puts the empty f levels of Th too low, so their share of the lowest empty states can be too high.", "These states are calculated without spin–orbit coupling, which would split Rb 4p, Th 5f and Th 6d.", "The remaining notes are on the crystal's structure and ground state.", "The gap of a halide in r²SCAN+rVV10 is typically 25 to 35% too narrow, by our tests."], "values": {"filled_shells": {"Rb 4p": {"electrons_per_atom": 6.0, "centre_eV": -8.24, "lower_mark_eV": -8.3, "upper_mark_eV": -8.2}, "Th 6d": {"electrons_per_atom": 1.4, "centre_eV": -2.27, "lower_mark_eV": -3.4, "upper_mark_eV": -0.9}, "Th 5f": {"electrons_per_atom": 0.6, "centre_eV": -1.61, "lower_mark_eV": -2.7, "upper_mark_eV": -0.5}, "Cl 3p": {"electrons_per_atom": 5.5, "centre_eV": -0.91, "lower_mark_eV": -1.9, "upper_mark_eV": -0.3}, "F 2p": {"electrons_per_atom": 5.4, "centre_eV": -2.79, "lower_mark_eV": -3.6, "upper_mark_eV": -1.8}}, "shares_within_0.3_eV_of_the_valence_band_top_percent": {"Cl 3p": 96, "Th 6d": 1, "F 2p": 1, "Th 5f": 1, "the rest": 1}, "shares_within_0.3_eV_of_the_conduction_band_bottom_percent": {"Th 5f": 89, "Th 6d": 5, "Cl 3p": 2, "the rest": 4}, "shares_of_the_highest_filled_state_percent": {"Cl 3p": 97, "Th 5f": 3}, "shares_of_the_lowest_empty_state_percent": {"Th 5f": 61, "Th 6d": 26, "Cl 3p": 3, "the rest": 10}}, "structure": {"cell": {"a": 11.575, "b": 7.648, "c": 5.594, "beta": 100.1}, "sites": [["Rb", "4i", 0.3361, 0, 0.6818], ["Th", "2a", 0, 0, 0], ["Cl", "8j", 0.1076, 0.2613, 0.7891], ["F", "4i", 0.1451, 0, 0.2983]], "relaxed_in": "r²SCAN+rVV10", "starting_structure": "a calculated one, made by putting other elements into a structure from the Materials Project or the Crystallography Open Database and relaxing it with the learned potential PET-OMat"}, "ground_state": {"method": "r²SCAN+rVV10", "program": "our DFT code", "energy_above_hull_meV_per_atom": 70, "magnetic_order": "none"}, "notes_on_the_results": {"notes": ["The highest energy at which Rb 4p holds most of the states is −8.13 eV, and the next band begins 4.35 eV above that."]}, "run_times": {"this_property": ["Our DFT code, r²SCAN+rVV10 single point with density of states (9 atoms, 80 k-points, 810-point k-mesh for the density of states): 33 s on 16 vCPUs (Intel Xeon)."]}}